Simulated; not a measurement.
{"formula": "LaFeO3", "space_group": "P4mm", "property": "Bader charges", "method": {"name": "r²SCAN+U (U = 2.5 eV on Fe), with Bader's analysis of the density", "program": "our DFT code", "known_error": "In our tests on over 100 crystals, our DFT code's and VASP's mean charges of an element differed by 0.01 e in the median, and by about 0.3 e at most, in perchlorates, where our DFT code's match a calculation with all the electrons."}, "notes": ["A Bader charge is not an oxidation state: in a salt it's usually smaller, and in an alloy it also counts how the atoms share the space.", "Our own script averages the atoms' charges, and gives any maximum of the density on a bond between two like atoms of a non-metal or metalloid to those atoms.", "The remaining notes are on the crystal's structure and ground state.", "In our tests on oxides, the gap in r²SCAN with a U missed measured ones by 0.5 eV on average, and was about as often too wide as too narrow.", "r²SCAN+U can choose the wrong magnetic order, or give one to a crystal that really has none."], "caution": "The crystal's structure or ground state is in some doubt; see the notes after the results.", "structure": {"cell": {"a": 3.918, "c": 3.948}, "sites": [["La", "1a", 0, 0, 0], ["Fe", "1b", 0.5, 0.5, 0.4708], ["O", "1b", 0.5, 0.5, 0.9615], ["O", "2c", 0.5, 0, 0.4462]], "relaxed_in": "r²SCAN+U (U = 2.5 eV on Fe)", "starting_structure": "a calculated one from the Open Quantum Materials Database"}, "values": {"mean_charges_e": {"La": 2.17, "Fe": 1.89, "O": -1.36}, "mean_basin_volumes_Å3": {"La": 18.1, "Fe": 6.8, "O": 11.9}}, "ground_state": {"method": "r²SCAN+U", "program": "our DFT code", "energy_above_hull_meV_per_atom": 69, "magnetic_order": "antiferromagnetic"}, "notes_on_the_results": {"notes": ["The remaining notes are on the crystal's structure and ground state.", "The crystal's relaxation moved far from the starting structure.", "The crystal lies 69 meV per atom above another structure of this formula, a measured one (COD 1561805) in space group Pnma."]}, "run_times": {"this_property": ["Our DFT code, r²SCAN+U single point with Bader charges (10 atoms, 7×7×7 k-mesh, spin-polarised): 69 s on 4 vCPUs (Intel Xeon)."]}}